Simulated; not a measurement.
{"formula": "RhGa0.233Mg0.767", "space_group": "Pm-3m", "property": "random alloy", "of": {"alloy": "RhGa1-xMgx", "x": 0.767}, "method": {"name": "r²SCAN on a special quasirandom cell of 60 atoms, at 0 K and without the entropy of mixing", "program": "The DFT code, and icet 4.0 for the arrangement", "known_error": "We have no test on such alloys, and in our tests on eight alloys of two metals, the mixing energy missed the measured or fitted one by 17 meV per atom on average, and by 48 in Cu–Au."}, "notes": ["Neither end member was found to have moments, and the cell was calculated without spin.", "The distances are means over each shared site's 8 nearest atoms."], "values": {"mixing_energy_meV_per_atom": -66.9, "interaction_parameter_eV_per_shared_site": -0.748, "formation_energy_eV_per_atom": -0.594, "density_g_per_cm3": 7.96, "volume_Å3_per_atom": 14.37, "volume_above_vegards_law_percent": -0.7, "mean_nearest_neighbour_distances_Å": {"Rh–Ga": 2.6, "Rh–Mg": 2.67}}, "structure": {"cell": {"a": 3.063}, "sites": [["Rh", "1a", 0, 0, 0], [{"Ga": 0.233, "Mg": 0.767}, "1b", 0.5, 0.5, 0.5]], "relaxed_in": "r²SCAN", "starting_structure": "one between the relaxed RhGa and MgRh, both begun in the structure of RhGa, which is a measured one from the Crystallography Open Database"}, "ground_state": {"method": "r²SCAN", "program": "dft", "energy_above_hull_meV_per_atom": 3}, "notes_on_the_results": {"notes": ["Among measured and predicted phases the hull is of Mg5Rh6Ga (Immm) and Mg2Rh3Ga (P-3m1), and lies 70 meV per atom below the end members in this structure, from which the mixing energy is taken.", "The mixing energy takes the end members on their usual meshes, and would be −67.0 meV per atom with them on the cell's own k-points. In our tests on small cells of metals, the k-points left errors of up to 4 meV per atom in the mixing energy.", "The structure is the supercell's average, in RhGa's symmetry, and the atoms lie up to 0.13 Å from its sites. A learned potential took the relaxation's first steps, and DFT finished it.", "The formation energy is relative to fcc Rh, α-Ga and hcp Mg."]}, "run_times": {"this_property": ["r²SCAN single point, 4 runs (2 atoms): from 3 s (2,048 k-points, spin-polarised, light settings) to 6 s (500 k-points, spin-polarised) on 4 vCPUs, summing to 18 s.", "r²SCAN relaxation, 2 runs (2 atoms): 4 s (3,456 k-points, 5 steps) and 8 s (8,788 k-points, 4 steps) on 4 vCPUs.", "r²SCAN single point with band energies (2 atoms, 1,458 k-points, bands at 288 k-points): 7 s on 4 vCPUs (Intel Xeon Platinum 8488C).", "The learned potential PET-MAD, first guess at the structure, which DFT may not use (2 atoms): 8 s on 4 vCPUs (AMD EPYC).", "r²SCAN single point, 6 runs (2 atoms): from 2 s (500 k-points, spin-polarised) to 17 s (3,600 k-points) on 4 vCPUs (AMD EPYC), summing to 43 s.", "r²SCAN single point (60 atoms, 120 k-points): 11 min on 16 vCPUs (Intel Xeon).", "r²SCAN relaxation, 2 runs (2 atoms, 4 steps): 4 s (3,456 k-points) and 5 s (6,750 k-points) on 4 vCPUs (AMD EPYC).", "r²SCAN relaxation (60 atoms, 48 k-points, 4 steps): 1.7 min on 16 vCPUs (AMD EPYC).", "r²SCAN single point with band energies (2 atoms, 1,458 k-points, bands at 231 k-points): 3 s on 4 vCPUs (AMD EPYC).", "The learned potential PET-MAD, relaxations of the shaken end members, with the choice of their supercell (60 atoms): 33 s on 4 vCPUs (AMD EPYC).", "icet and the learned potential PET-MAD, search for a special quasirandom structure, and its relaxation to start DFT from (60 atoms): 34 s on 4 vCPUs (AMD EPYC).", "Together these used 3.4 vCPU-hours.", "Its runs, timed or not, include those on its pure end members."]}}